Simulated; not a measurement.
{"formula": "CaSiAs2", "space_group": "I-42d", "property": "infrared spectrum", "method": {"name": "r²SCAN, from the harmonic vibrations at Γ and the Born charges", "program": "dft", "known_error": "In our tests of r²SCAN on 200 measured infrared and Raman lines of 41 crystals, half of the frequencies were within 1.6% and nine in ten within 7%, soft ones worst, but no intensity was compared with a measurement."}, "notes": ["By symmetry, the optical modes are A1 + 3B1, seen in Raman spectra alone; 3B2 + 6E, seen in both Raman and infrared spectra; and 2A2, seen in neither.", "Only a few kinds of bond are examined in naming a mode's motion, so it may also stretch others.", "The lines are at their harmonic, transverse frequencies. Stability away from Γ wasn't calculated. Intensities are areas, averaged over directions and for a mole of the formula as it's written. A relative one has the largest as 100, and is null where symmetry forbids the line. Brackets give the direction of the field that is absorbed. Only the main shares of the kinetic energy are given.", "The remaining notes are on the crystal's structure and ground state.", "The gap in r²SCAN is typically 20 to 30% too narrow, by our tests."], "caution": "Some of these results are doubtful; see the notes after them.", "values": {"infrared_active_lines": 9, "strongest_line_cm-1": 413, "its_intensity_km_per_mol": 567, "total_intensity_km_per_mol": 1537, "highest_polar_longitudinal_frequency_cm-1": 438, "lines": [{"frequency_cm-1": 51, "symmetry": "B2 (∥ c)", "relative_intensity": 29, "raman_active": true, "kinetic_energy": "Ca 81%, As 16%"}, {"frequency_cm-1": 79, "symmetry": "E (⊥ c)", "relative_intensity": 3, "raman_active": true, "kinetic_energy": "As 92%"}, {"frequency_cm-1": 88, "symmetry": "B1", "relative_intensity": null, "raman_active": true, "kinetic_energy": "Ca 94%"}, {"frequency_cm-1": 91, "symmetry": "A2", "relative_intensity": null, "raman_active": false, "kinetic_energy": "As 100%"}, {"frequency_cm-1": 133, "symmetry": "E (⊥ c)", "relative_intensity": 0, "raman_active": true, "kinetic_energy": "As 58%, Ca 26%, Si 15%"}, {"frequency_cm-1": 143, "symmetry": "B2 (∥ c)", "relative_intensity": 10, "raman_active": true, "kinetic_energy": "As 80%, Si 20%"}, {"frequency_cm-1": 177, "symmetry": "E (⊥ c)", "relative_intensity": 58, "raman_active": true, "kinetic_energy": "Ca 83%"}, {"frequency_cm-1": 190, "symmetry": "A1", "relative_intensity": null, "raman_active": true, "kinetic_energy": "As 100%"}, {"frequency_cm-1": 204, "symmetry": "E (⊥ c)", "relative_intensity": 19, "raman_active": true, "kinetic_energy": "Ca 65%, As 29%"}, {"frequency_cm-1": 208, "symmetry": "B1", "relative_intensity": null, "raman_active": true, "kinetic_energy": "As 83%"}, {"frequency_cm-1": 234, "symmetry": "A2", "relative_intensity": null, "raman_active": false, "kinetic_energy": "As 100%"}, {"frequency_cm-1": 340, "symmetry": "B2 (∥ c)", "relative_intensity": 18, "raman_active": true, "kinetic_energy": "Si 64%, As 36%", "motion": "stretches Si–As"}, {"frequency_cm-1": 347, "symmetry": "B1", "relative_intensity": null, "raman_active": true, "kinetic_energy": "Si 88%", "motion": "stretches Si–As"}, {"frequency_cm-1": 404, "symmetry": "E (⊥ c)", "relative_intensity": 35, "raman_active": true, "kinetic_energy": "Si 79%, As 21%", "motion": "stretches Si–As"}, {"frequency_cm-1": 413, "symmetry": "E (⊥ c)", "relative_intensity": 100, "raman_active": true, "kinetic_energy": "Si 84%, As 16%", "motion": "stretches Si–As"}]}, "structure": {"cell": {"a": 6.816, "c": 8.319}, "sites": [["Ca", "4a", 0, 0, 0], ["Si", "4b", 0, 0, 0.5], ["As", "8d", 0.322, 0.25, 0.125]], "relaxed_in": "r²SCAN", "starting_structure": "a calculated one from the Alexandria database"}, "ground_state": {"method": "r²SCAN", "program": "dft", "energy_above_hull_meV_per_atom": 73, "magnetic_order": "none"}, "notes_on_the_results": {"notes": ["The Born charges, as means over directions and each element's atoms, are 2.54 for Ca, 2.27 for Si and −2.41 for As. A line's dipole needn't follow from the mean Born charges, since their principal values run from 1.54 to 2.64 for Si.", "In this method a strain lowers the structure's energy, so it is mechanically unstable, and these values are for it undistorted."]}, "run_times": {"this_property": ["r²SCAN DFPT Γ-point phonons, permittivity and Born charges with their ground state (8 atoms, 72 k-points, further k-points of its own for the field's response): 23 s on 16 vCPUs (AMD EPYC).", "r²SCAN DFPT Γ-point phonons with their ground state (8 atoms, 7×7×7 k-mesh): 42 s on 16 vCPUs (Intel Xeon).", "Together these used 17 vCPU-minutes."]}}